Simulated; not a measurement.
{"formula": "Pb2ZrTiO6", "space_group": "I4mm", "property": "refractive index and optical absorption", "method": {"name": "r²SCAN by independent particles, moved to HSE06's gap, without excitons, local fields, phonons or spin–orbit coupling", "program": "dft", "known_error": "In our tests on 54 crystals with direct gaps over 1.2 eV, it missed the refractive index measured below the gap by 3% on average, while Abbe numbers were about a quarter too high, and absorption near the edge was often only half the measured."}, "notes": ["If p, d or f levels of Pb form a band edge, spin–orbit coupling mixes them, which can brighten a weak or forbidden transition, though not one that parity forbids, and can shrink the spread between polarisations.", "The onsets share the error of HSE06's gap. In our tests on 25 oxides of early transition metals to which it gave 2 to 4 eV, HSE06 missed the measured gap, mostly an edge of absorption, by 0.4 eV on average, and was usually too wide.", "Coordinates of k are in the reciprocal axes of the conventional cell.", "The remaining notes are on the crystal's structure and ground state.", "The gap in r²SCAN is typically 20 to 30% too narrow, by our tests."], "caution": "Some of these results are doubtful; see the notes after them.", "values": {"refractive_index_at_long_wavelengths": 2.37, "electronic_permittivity": 5.62, "refractive_index_at_589_nm": 2.46, "birefringence_at_long_wavelengths": 0.002, "birefringence_at_589_nm": 0.005, "abbe_number": 22, "onset_of_direct_absorption_at_1_per_μm_eV": 4.05, "onset_above_band_gap_eV": 0.64, "onset_of_direct_absorption_at_10_per_μm_eV": 4.57, "direct_absorption_at_589_nm_per_μm": 0, "efficiency_of_an_ideal_solar_cell_0.5_μm_thick_by_direct_absorption_percent": 0.0}, "measured": ["Measured on PbZr0.5Ti0.5O3 (perovskite, P4mm): electronic permittivity 5.64 (film, spectroscopic ellipsometry).", "Measured on PbZr0.5Ti0.5O3 (alloy, P4mm): refractive index 2.54 (film, ellipsometry at 633 nm)."], "structure": {"cell": {"a": 5.679, "c": 8.428}, "sites": [["Pb", "4b", 0, 0.5, 0], ["Zr", "2a", 0, 0, 0.2235], ["Ti", "2a", 0, 0, 0.7208], ["O", "2a", 0, 0, 0.4527], ["O", "2a", 0, 0, 0.9351], ["O", "8c", 0.2427, 0.2427, 0.6829]], "relaxed_in": "r²SCAN", "starting_structure": "an ordered model of a disordered alloy, made by putting other elements into a structure from the Materials Project or the Crystallography Open Database and relaxing it with the learned potential PET-OMat"}, "ground_state": {"method": "r²SCAN", "program": "dft", "energy_above_hull_meV_per_atom": 31, "magnetic_order": "none"}, "notes_on_the_results": {"notes": ["Every transition is moved up by 0.81 eV, which makes the least direct gap 3.87 eV, as in HSE06. The band gap in HSE06 is 3.40 eV, and without phonons nothing is absorbed between the two.", "The transition across r²SCAN's least direct gap, at the zone-boundary point k = (0, 0, 1), is forbidden or nearly so: its Kane energy 2|p|²/m is under 0.01 eV. The first transition at that point whose mean Kane energy is 1 eV or more lies 0.17 eV higher.", "Some polarisation reaches 1 per μm at 4.01 eV, and at 4.20 eV all of them do, a spread of 0.18 eV. By axis, it is first reached at 4.20 eV across c and 4.01 eV along c.", "Up to 11 eV, the mean ε₂, smoothed, has peaks of 8.8 at 5.8 eV and 9.5 at 6.6 eV.", "Spin–orbit coupling, which is left out, narrows the least direct gap by 0.28 eV, and may move the onsets by as much.", "The remaining notes are on the crystal's structure and ground state.", "Another structure of this formula, one from the Materials Project in space group P4mm, lies 10 meV per atom below the crystal."]}, "run_times": {"this_property": ["HSE06 single point with band energies (10 atoms, 75 k-points, bands at 5 k-points): 25 s on 16 vCPUs (AMD EPYC).", "r²SCAN single point with independent-particle optics, 2 runs (10 atoms, 5×5×5 k-mesh): 20 s (1 k-point for the optics, 27 empty bands) and 87 s (40 empty bands) on 4 vCPUs.", "Together these used 14 vCPU-minutes."]}}